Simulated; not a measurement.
{"formula": "Sc2(SeO3)2(SeO4)", "space_group": "P2_1/c", "property": "lattice thermal conductivity", "of": {"temperature_K": 300}, "method": {"name": "the phonons' Boltzmann equation with three-phonon, four-phonon and isotope scattering, and wave-like tunnelling between branches, on forces from r²SCAN", "program": "The DFT code, and phono3py 4.13, with our own scripts for the force constants, the four-phonon rates and the isotopes' scattering", "known_error": "In our test of r²SCAN near 300 K on 7 crystals with such strongly damped phonons, it was typically a factor of 1.4 from the measured value, and mostly too low. Our first tests had four-phonon rates from the quartic constants alone. With this record's method, on r²SCAN's or r²SCAN+rVV10's forces from the DFT code, 68 crystals' conductivities near 300 K lay a median of 12% above their measured values, and missed them by a factor of 1.3 on average. Most of those have no molecular ion."}, "notes": ["The conductivity is a mean over directions, for the perfect lattice as it is at 0 K, whether or not that survives to this temperature.", "The force constants were fitted to the forces in 70 randomly displaced supercells, with Born charges found by perturbation theory with r²SCAN.", "The strongest bonds set the cubic forces' share, which says little of a loosely held atom.", "The carriers' medians are weighted by the heat that each mode carries, and that of the free path needn't be the product of the other two. These medians follow whichever modes still carry the heat, so more scattering can raise them.", "Branches are counted from the lowest at each wavevector.", "The phonons' mesh has 63 wavevectors, and a listed mode's share of the heat is that of all its equivalent wavevectors together. The modes nearest Γ also stand for the longer waves that the mesh misses, so their shares, and those of the lowest frequencies, depend on the mesh. The four-phonon rates are sampled at random, so the lifetime and share of a mode that is scattered mostly that way can be far off.", "Tunnelling between branches is in the conductivity, and is left out of the shares of the heat and of the medians.", "An element's sites are numbered in the order in which the structure lists them.", "Wavevectors q are in the reciprocal axes of the conventional cell.", "The remaining notes are on the crystal's structure and ground state.", "The gap in r²SCAN is typically 20 to 30% too narrow, by our tests."], "caution": "Some of these results are doubtful; see the notes after them.", "values": {"conductivity_W_per_m_K": 1.0, "conductivity_by_axis_W_per_m_K": {"a": 1.1, "b": 1.2, "c": 0.85}, "principal_conductivities_W_per_m_K": [0.83, 1.1, 1.2], "isotopically_pure_conductivity_W_per_m_K": 1.0, "conductivity_in_100_nm_grains_W_per_m_K": 0.99, "conductivity_by_axis_within_one_100_nm_grain_W_per_m_K": {"a": 1.1, "b": 1.1, "c": 0.79}, "frequency_below_which_heat_is_carried_in_100_nm_grains_cm-1": {"50%": 51, "90%": 669}, "percent_of_heat_by_the_lowest_three_branches_in_100_nm_grains": 46, "lattice_thermal_diffusivity_mm2_per_s": 0.5, "isochoric_heat_capacity_MJ_per_m3_K": 2.07, "heat_carriers": {"median_free_path_nm": 5.5, "median_speed_km_per_s": 2.1, "median_lifetime_ps": 2.3, "percent_of_heat_capacity_that_carries_half_the_heat": 0.74}, "frequency_below_which_heat_is_carried_cm-1": {"50%": 46, "90%": 661}, "percent_of_heat_by_frequency_cm-1": {"0 to 100": 72, "100 to 200": 8, "200 to 300": 4, "300 to 400": 3, "400 to 500": 2, "500 to 600": 1, "600 to 700": 4, "700 to 800": 4, "over 800": 3}, "percent_of_heat_by_branch": {"1": 21, "2": 16, "3": 12, "4": 4, "5": 2, "6": 2, "7 to 180": 42}, "modes_that_carry_the_most_heat": [{"branch": 2, "at": "q = (0, 0, 1/3)", "equivalent_wavevectors": 2, "frequency_cm-1": 24, "speed_km_per_s": 2.4, "lifetime_ps": 14, "percent_of_heat": 4.5}, {"branch": 3, "at": "q = (1/7, 0, 0)", "equivalent_wavevectors": 2, "frequency_cm-1": 42, "speed_km_per_s": 4.5, "lifetime_ps": 4.7, "percent_of_heat": 3.9}, {"branch": 1, "at": "q = (0, 1/3, 0)", "equivalent_wavevectors": 2, "frequency_cm-1": 25, "speed_km_per_s": 2.2, "lifetime_ps": 12, "percent_of_heat": 3.8}, {"branch": 1, "at": "q = (1/7, 1/3, 0)", "equivalent_wavevectors": 4, "frequency_cm-1": 30, "speed_km_per_s": 2.0, "lifetime_ps": 9.0, "percent_of_heat": 3.5}, {"branch": 3, "at": "q = (0, 0, 1/3)", "equivalent_wavevectors": 2, "frequency_cm-1": 35, "speed_km_per_s": 2.8, "lifetime_ps": 6.9, "percent_of_heat": 3.0}, {"branch": 2, "at": "q = (0, 1/3, 1/3)", "equivalent_wavevectors": 4, "frequency_cm-1": 37, "speed_km_per_s": 2.4, "lifetime_ps": 4.5, "percent_of_heat": 2.7}, {"branch": 2, "at": "q = (1/7, 0, −1/3)", "equivalent_wavevectors": 2, "frequency_cm-1": 31, "speed_km_per_s": 2.7, "lifetime_ps": 6.9, "percent_of_heat": 2.6}, {"branch": 1, "at": "q = (1/7, 0, 0)", "equivalent_wavevectors": 2, "frequency_cm-1": 17, "speed_km_per_s": 2.3, "lifetime_ps": 12, "percent_of_heat": 2.6}], "heat_capacity_weighted_anharmonic_linewidth_percent_of_frequency": 4.5, "cubic_forces_at_classical_thermal_displacements_percent_of_harmonic": 15, "four_phonon_percent_of_heat_carrying_phonons_scattering": 20, "tunnelling_percent_of_conductivity": 51}, "structure": {"cell": {"a": 6.555, "b": 10.881, "c": 12.775, "beta": 104.01}, "sites": [["Sc", "4e", 0.1991, 0.1602, 0.409], ["Sc", "4e", 0.2688, 0.7093, 0.5368], ["Se", "4e", 0.1397, 0.6478, 0.7794], ["Se", "4e", 0.2869, 0.1039, 0.0454], ["Se", "4e", 0.3207, 0.5304, 0.1491], ["O", "4e", 0.0701, 0.1954, 0.0011], ["O", "4e", 0.0808, 0.2208, 0.7714], ["O", "4e", 0.0896, 0.5089, 0.815], ["O", "4e", 0.1236, 0.6305, 0.0864], ["O", "4e", 0.2294, 0.5282, 0.4784], ["O", "4e", 0.2734, 0.725, 0.8833], ["O", "4e", 0.2901, 0.6357, 0.6934], ["O", "4e", 0.3121, 0.0743, 0.5531], ["O", "4e", 0.4124, 0.1808, 0.9611], ["O", "4e", 0.4913, 0.1319, 0.3688]], "relaxed_in": "r²SCAN", "starting_structure": "a measured one from the Crystallography Open Database"}, "ground_state": {"method": "r²SCAN", "program": "dft", "energy_above_hull_meV_per_atom": 0, "magnetic_order": "none"}, "notes_on_the_results": {"notes": ["The isotopes' scattering is by Tamura's formula, with each atom's density of modes from our own sum over 5,555 wavevectors, in place of phono3py's widths.", "The four-phonon rates are our own sum of the golden rule. Beside the quartic constants, their amplitude has the cubic ones in second order, which cancel much of the quartic term where stiff bonds swing.", "Resonances, which the three-phonon rates already count, are subtracted from the four-phonon ones, and a rate that then falls below zero is set to zero.", "The direction of the lowest principal value lies 2° from the normal to a and b.", "The conductivity may not be converged, since the mesh of phonons has only 63 wavevectors.", "The value along a is rough, since in the relaxation-time approximation it changes by 33% between a coarser mesh of phonons and this one.", "The conductivity would be 14% higher without four-phonon scattering, and unchanged in the relaxation-time approximation.", "Our own correction for the longest sound waves, which phono3py's mesh samples poorly, gives 9% of the conductivity.", "The grains' walls are taken to scatter every phonon. The conductivity in grains includes 0.53 W/(m K) of tunnelling, which was calculated again with the walls' scattering added to the modes' widths. The values by axis within one grain include tunnelling.", "Tunnelling isn't calculated again for the mean values without four-phonon scattering and with one isotope of each element, but is held at 0.53 W/(m K).", "By the fitted force constants, the lowest optical mode at Γ is 44 cm⁻¹, with 43% of its kinetic energy on O (12% on O2), 42% on Se (26% on Se1) and 15% on Sc (10% on Sc2); and the lowest mode of the waves that double the cell, at q = (0, 0, 1/2), is 29 cm⁻¹, moving the atoms mostly along a, with 49% of its kinetic energy on Se (20% on Se2 and 15% on Se3), 33% on O and 18% on Sc. Under 40 cm⁻¹ the fit can be off by tens of cm⁻¹, and can hide a weak instability. A mode can be low because its atoms are heavy, so these shares needn't show which atom is held most loosely.", "At 300 K its phonons are strongly damped. Heat then also shifts their frequencies, which is left out, and can change the value by a third or more.", "A separate calculation of its harmonic spectrum, by frozen waves, found no imaginary mode at its own wavevectors."]}, "run_times": {"this_property": ["Drawing of randomly displaced supercells: 13 s on 4 vCPUs (Intel Xeon).", "r²SCAN single point, 74 runs: from 10 s (180 atoms, 1 k-point) to 3.2 min (300 atoms, 2 k-points) on 16 vCPUs, summing to 54 min.", "r²SCAN DFPT permittivity and Born charges with their ground state (60 atoms, 16 k-points, further k-points of its own for the field's response): 43 s on 16 vCPUs (AMD EPYC).", "phono3py and our own script, phonon Boltzmann transport with three-phonon scattering and randomly sampled four-phonon processes, after a fit of force constants to given forces (60 atoms, 63 three-phonon q-points): 26 min on 60 vCPUs (AMD EPYC).", "Together these used 40 vCPU-hours."]}}